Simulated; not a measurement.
{"formula": "MoCo2Rh", "space_group": "Amm2", "property": "relaxed structure and formation energy", "method": {"name": "r²SCAN", "program": "dft", "known_error": "On magnetic metals in our tests, it missed measured formation enthalpies by 0.08 eV per atom and volumes by 2% on average. Its competing phases and elements may have used any of our builds. Put on one zero, their energies agreed within 0.13 meV per atom in nine of ten, but about one magnetic run in fifty ended in another state."}, "notes": ["A learned potential took the relaxation's first steps, and DFT finished it. No distortion of lower symmetry was looked for, except any that an order of spins or orbitals brings, so the crystal may be unstable against one.", "The hull is built from a list of measured and predicted phases of these elements, in the same method. Most of those were relaxed by a learned potential and then loosely by DFT, which in a few left the potential's cell as it was.", "In our tests the cohesive energies of 22 transition metals missed by 0.4 eV per atom on average, and a compound carries its elements' errors in proportion.", "The states at the Fermi level are averaged over about 0.1 eV.", "A label such as Mo1 counts that element's sites, in the structure's order.", "The formation energy is relative to bcc Mo, ferromagnetic fcc Co (lower in r²SCAN than its usual form) and fcc Rh.", "Our list of phases has no other structure of this formula, so none was compared.", "r²SCAN puts the magnetic metals Cr, Fe and Co too low in energy beside many of their compounds, so one that has been made can seem unstable, most of all where that element is among its competing phases. In our tests, the formation energies of CoSb, Co₂P, Zr₂Co, HfCo₂, FeGe, FeSi and Cr₃Si lay about 0.1 to 0.2 eV per atom above measured ones, but those of Pt's alloys with Cr or Fe (CrPt₃, FePt, FePt₃ and Fe₃Pt) lay about as far below.", "r²SCAN can give a metal moments that are too large, or that the real one lacks, and can choose the wrong order."], "structure": {"cell": {"a": 4.219, "b": 5.257, "c": 9.071}, "sites": [["Mo", "2a", 0, 0, 0], ["Mo", "2b", 0.5, 0, 0.3422], ["Co", "2a", 0, 0, 0.5082], ["Co", "2b", 0.5, 0, 0.838], ["Co", "4d", 0, 0.2469, 0.7603], ["Rh", "4e", 0.5, 0.2454, 0.5931]], "relaxed_in": "r²SCAN", "before_relaxation": {"source": "a calculated one from the Open Quantum Materials Database", "space_group": "Amm2", "cell": {"a": 4.165, "b": 5.275, "c": 9.14}, "sites": [["Mo", "2a", 0, 0, 0], ["Mo", "2b", 0.5, 0, 0.3424], ["Co", "2a", 0, 0, 0.5079], ["Co", "2b", 0.5, 0, 0.8388], ["Co", "4d", 0, 0.2443, 0.7627], ["Rh", "4e", 0.5, 0.2442, 0.5952]]}}, "values": {"formation_energy_eV_per_atom": -0.002, "energy_above_hull_meV_per_atom": 94, "cohesive_energy_eV_per_atom": 5.13, "band_gap_eV": 0.0, "states_at_fermi_level_per_eV_per_atom": 0.59, "unenhanced_sommerfeld_coefficient_mJ_per_K2_per_mol_of_atoms": 1.38, "density_g_per_cm3": 10.46, "volume_Å3_per_atom": 12.58, "magnetic_order": "antiferromagnetic", "kind_of_order_is_decided_in_this_method": true, "net_moment_μB_per_formula_unit": 0.0, "dimensions_of_bonding": 3, "is_polar": true, "nearest_neighbours_Å": {"Mo–Co": 2.53, "Co–Rh": 2.57}, "neighbours": {"Mo1": "8 Co at 2.53 to 2.71 Å and 4 Rh at 2.64 Å [anticuboctahedron]", "Mo2": "8 Co (2 at 2.59, 4 at 2.60 and 2 at 2.63 Å) and 4 Rh (2 at 2.62 and 2 at 2.63 Å) [anticuboctahedron]", "Co1": "4 Rh at 2.59 Å, 4 Mo (2 at 2.59 and 2 at 2.63 Å) and 4 Co (2 at 2.61 and 2 at 2.63 Å) [anticuboctahedron]", "Co2": "4 Rh (2 at 2.57 and 2 at 2.67 Å), 4 Mo (2 at 2.57 and 2 at 2.63 Å) and 4 Co at 2.58 Å [anticuboctahedron]", "Co3": "4 Mo (1 at 2.53, 2 at 2.60 and 1 at 2.71 Å), 6 Co at 2.58 to 2.66 Å and 2 Rh at 2.60 Å [anticuboctahedron]", "Rh": "6 Co at 2.57 to 2.67 Å, 2 Rh at 2.58 and 2.68 Å and 4 Mo (1 at 2.62, 1 at 2.63 and 2 at 2.64 Å) [anticuboctahedron]"}, "shortest_distances_of_other_pairs_Å": {"Mo–Mo": 3.66}, "lowest_mixture_of_other_formulas": [{"formula": "Co", "share_of_atoms": 0.5}, {"formula": "MoRh2", "space_group": "Pnma", "share_of_atoms": 0.375, "formation_energy_eV_per_atom": -0.256, "structure_is_from": "Alexandria"}, {"formula": "Mo", "share_of_atoms": 0.125}], "energy_above_that_mixture_meV_per_atom": 94}, "run_times": {"relaxation_and_ground_state": ["The learned potential PET-OMat, first guess at the structure, which DFT may not use (8 atoms): 7 s on 4 vCPUs (Intel Xeon).", "r²SCAN single point, 2 runs (8 atoms, spin-polarised): 32 s (96 k-points) and 1.8 min (504 k-points, light settings) on 4 vCPUs (Intel Xeon).", "r²SCAN single point (8 atoms, 504 k-points, spin-polarised, light settings): 2.1 min on 16 vCPUs (Intel Xeon).", "r²SCAN relaxation, 4 runs (spin-polarised): from 21 s (8 atoms, 360 k-points, 6 steps) to 70 s (16 atoms, 180 k-points, 5 steps) on 16 vCPUs (Intel Xeon), summing to 2.7 min.", "r²SCAN single point, 5 runs (8 atoms, light settings): from 18 s (504 k-points) to 49 s (504 k-points, spin-polarised) on 4 vCPUs (Intel Xeon), summing to 2.7 min.", "r²SCAN single point, 13 runs (spin-polarised): from 21 s (16 atoms, 252 k-points, light settings) to 67 s (16 atoms, 256 k-points, light settings) on 16 vCPUs (Intel Xeon), summing to 8.8 min.", "r²SCAN single point, with its SCF unconverged (8 atoms, 504 k-points, spin-polarised, light settings): 7.5 min on 4 vCPUs (Intel Xeon).", "r²SCAN single point with band energies (16 atoms, 432 k-points, bands at 210 k-points, spin-polarised): 93 s on 16 vCPUs (Intel Xeon).", "Together these used 4.9 vCPU-hours."]}}